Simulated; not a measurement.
{"fragment": "Ti(CH3CH(CH3)O)4", "formula": "TiC12H28O4", "face": "C54-TiSi₂(131)", "about": "Part of a network of reactions for the thermal atomic layer deposition of TiSi2 on itself. The slab was cut from the crystal at rev-vdW-DF2's lattice (a = 4.805, b = 8.267, c = 8.541 Å), and is 7.5 Å thick, with its lowest 50% of atoms held and Si and Ti outermost. In rev-vdW-DF2 its surface energy is 10% above that of the lowest face that was tried, (111), at chemical potentials midway between those of the film's equilibria with its two neighbouring solids. In rev-vdW-DF2's tests of this slab with Cl, CO and an adatom, a finer k-mesh than the energies' moved an energy of adsorption by up to 0.01 eV (0.8%), a wider cell (where the site was the same) by 0.008 eV (0.5%), and more held layers by 0.01 eV (0.7%), where the percentages are of those energies' mean size. By rev-vdW-DF2's static energies this ending would take up more Si even at the film's Si-poor limit, so a lone fragment here binds to a face that would probably be partly covered. The film is taken to be this form of the crystal, though it may grow in another, or be amorphous.", "method": "Plane-wave PAW DFT. rev-vdW-DF2 made the structures and vibrations, from starts that learned potentials proposed, and r²SCAN+rVV10, optB88-vdW and RPBE are single points on those structures. optB88-vdW is close kin to rev-vdW-DF2, so their agreement shows little, and RPBE has no dispersion, so it binds large fragments too weakly. A star marks what is adsorbed. Each fragment is alone in its cell on a clean face, where a film that grows is crowded and rough. Energies are electronic, with no zero-point energy unless they say so. The slab is Ti40Si80, with its lowest 60 atoms held, in a cell of 1.84 nm² by 27.5 Å, with a dipole correction. Its k-mesh is 2×2 shifted for structures and 3×3 for energies, which are extrapolated from a Gaussian smearing of 0.2 eV. Each energy had a search for lower electronic states. rev-vdW-DF2's also tested for a magnet, and the other methods have spin only where it found one. Free molecules and solids were relaxed in rev-vdW-DF2 too, in cells and meshes of their own, and each method has one cutoff for them and the slab. Atoms count as bonded within 1.22 times the sum of their covalent radii plus 0.1 Å, and hollows of different stacking aren't told apart. Wavenumbers are with the slab held still, so by the reduced mass the stretch of a bond to one of its atoms is too low, by up to about half where that atom is much the lighter.", "search": "The learned potential PET-MAD relaxed 112 starts, which were made by bringing the free molecule down onto the face, and as that could put its centre on the slab, 72 more that were docked. It then tried 96 changes to the lowest. Another learned potential relaxed 144 more starts. DFT relaxed 4 of the proposed structures.", "known_errors": ["Against 9 binding energies of H, O and small molecules on Ru, Rh and Ir, derived from measurements, the mean absolute error was 0.33 eV (29% of the mean size) in rev-vdW-DF2, 0.49 (43%) in r²SCAN+rVV10, 0.33 (29%) in optB88-vdW and 0.29 (25%) in RPBE. In rev-vdW-DF2, all of them were too strong. RPBE's error is mostly that of NH₃ and two alkanes, which it binds too weakly or not at all. In rev-vdW-DF2, 7 differences between them of over 0.2 eV (0.61 on average) were 25% off, and 100% had the right sign. So rev-vdW-DF2 missed our pass mark (0.2 eV and 25%, with differences under 50% off and 85% right in sign). Trends between faces are barely tested. No measured case had a halogen, a precursor or a large ligand, or was on Mo or a compound.", "In all 26 whole reactions that were checked against tabulated enthalpies (of metal halides, carbonyls and RuO₄), all four methods put the way from the gaseous precursor to the film too far uphill, by a mean 1.6 to 1.9 eV a molecule (47% to 57% of the mean size). Their spread doesn't show this error, and how it's shared among the steps is unknown.", "A random 75 early fragments were searched again, about three times as hard and from another seed. In rev-vdW-DF2 that found a state over 0.1 eV lower (3% of a mean formation energy) in 6 of them, by at most 0.8 eV. The larger ones among them had had about 50 to 65 starts on PET-MAD, where later ones have 112."], "first_starts_that_became_something_else_on_PET-MAD": {"Ti(CH3CH(CH3)O)3* + CH3CH(CH3)O*": 1}, "adsorption_energy_eV": {"reaction": "Ti(CH3CH(CH3)O)4(g) → Ti(CH3CH(CH3)O)4*", "rev-vdW-DF2": -3.74, "r²SCAN+rVV10": -4.0, "optB88-vdW": -4.01, "RPBE": -1.05, "range": "2.96 eV, 92% of their mean size (0.27 eV without RPBE)", "signs": "agree"}, "formation_energy_eV": {"reaction": "Ti(solid) + 12 CH4(g) + 4 H2O(g) → Ti(CH3CH(CH3)O)4* + 14 H2(g)", "rev-vdW-DF2": 0.5, "r²SCAN+rVV10": 1.08, "optB88-vdW": -0.21, "RPBE": 5.71, "range": "5.92 eV, 316% of their mean size (1.29 eV without RPBE)", "signs": "differ"}, "desorption": {"about": "Whole, by detailed balance with an ideal gas, assuming that every collision sticks with no barrier, on 15 sites a nm². It may react sooner. The adsorbate's atoms vibrate harmonically on a rigid slab, with imaginary modes and those under 50 cm⁻¹ raised to that, which understates the entropy of what is loosely bound.", "°C": [200, 300, 400], "rev-vdW-DF2_zero_point_change_on_adsorbing_eV": 0.03, "free_energy_of_adsorption_at_10_Pa_eV": {"rev-vdW-DF2": [-1.99, -1.64, -1.29], "r²SCAN+rVV10": [-2.26, -1.9, -1.55], "optB88-vdW": [-2.26, -1.91, -1.56]}, "log10_rate_constant_per_s": {"rev-vdW-DF2": [-17.5, -10.8, -6.0], "r²SCAN+rVV10": [-20.4, -13.1, -8.0], "optB88-vdW": [-20.4, -13.1, -8.0], "range": [2.9, 2.3, 2.0]}, "unbound_at_this_structure_or_too_weakly_bound_for_a_rate_in": ["RPBE"]}, "in_rev-vdW-DF2": {"bonded": "Ti to 1 Si and 2 Ti; O to 1 Ti (×2)", "bonds_to_the_slab_Å": {"Ti1–Si(s)": [2.72], "Ti1–Ti(s)": [3.11, 3.12], "O23–Ti(s)": [1.93], "O34–Ti(s)": [1.91]}, "own_bonds_Å": {"C2–C6": 1.52, "C6–C8": 1.52, "Ti1–O12": 1.8, "C6–O12": 1.42, "C13–C17": 1.52, "C17–C19": 1.52, "Ti1–O23": 2.09, "C17–O23": 1.46, "C24–C28": 1.52, "C28–C30": 1.52, "Ti1–O34": 2.16, "C28–O34": 1.45, "C35–C39": 1.52, "C39–C41": 1.53, "Ti1–O45": 1.81, "C39–O45": 1.42}, "bader_charge_e": -0.38, "bader_charges_e": {"Ti1": 1.95, "C2": 0.03, "C6": 0.52, "C8": 0.02, "O12": -1.09, "C13": 0.02, "C17": 0.46, "C19": 0.01, "O23": -1.14, "C24": 0.02, "C28": 0.48, "C30": 0.01, "O34": -1.15, "C35": 0.02, "C39": 0.53, "C41": 0.02, "O45": -1.07}, "work_function_eV": {"clean": 4.37, "with_it": 3.74}, "d_band_centre_of_the_bonded_atoms_when_clean_eV": 0.95, "largest_move_of_a_slab_atom_Å": 0.18, "wavenumbers_cm-1": "35 39 44 49 60 63 74 79 84 87 97 106 117 120 124 134 146 172 178 186 199 212 226 227 232 236 241 263 267 274 286 301 321 364 381 405 412 421 428 430 442 449 458 491 503 566 587 813 818 839 845 892 897 898 900 902 904 908 910 911 914 976 988 1085 1086 1099 1107 1110 1112 1112 1116 1144 1146 1150 1151 1295 1302 1302 1305 1314 1317 1326 1331 1340 1340 1343 1343 1358 1358 1359 1361 1416 1419 1422 1423 1424 1425 1427 1429 1431 1435 1436 1438 1445 1448 1452 1455 2850 2915 2922 2927 2928 2930 2932 2932 2935 2936 2938 2941 2988 2992 2999 3001 3004 3005 3007 3009 3011 3012 3013 3014 3029 3033 3035 3042", "poses_and_their_eV_above_it_on_the_structures_mesh": [["Ti to 1 Si and 2 Ti; O to 1 Ti (×2)", 0.0], ["Ti to 1 Si and 2 Ti; O to 1 Ti (×2)", 0.06], ["Ti to 2 Si and 3 Ti; O to 1 Ti (×3)", 0.16]], "structure_Å": "Ti1 0.00 0.00 2.02; C2 -2.73 0.83 5.04; H3 -2.20 0.14 5.72; H4 -3.76 0.95 5.40; H5 -2.23 1.81 5.09; C6 -2.72 0.28 3.62; H7 -3.26 0.98 2.94; C8 -3.40 -1.08 3.54; H9 -2.93 -1.79 4.24; H10 -4.47 -0.99 3.80; H11 -3.34 -1.49 2.52; O12 -1.39 0.19 3.16; C13 -1.03 -3.97 3.24; H14 -0.83 -4.70 2.44; H15 -2.05 -3.58 3.09; H16 -0.99 -4.49 4.21; C17 0.01 -2.86 3.20; H18 -0.17 -2.15 4.02; C19 1.43 -3.41 3.31; H20 2.17 -2.62 3.17; H21 1.57 -3.88 4.30; H22 1.60 -4.19 2.54; O23 -0.12 -2.08 1.98; C24 1.32 3.96 3.29; H25 1.23 4.51 4.24; H26 2.31 3.49 3.25; H27 1.26 4.69 2.46; C28 0.20 2.94 3.17; H29 0.24 2.24 4.02; C30 -1.17 3.60 3.13; H31 -1.37 4.09 4.10; H32 -1.96 2.88 2.93; H33 -1.20 4.38 2.35; O34 0.40 2.12 1.98; C35 3.80 -0.12 3.77; H36 3.86 -1.22 3.87; H37 4.17 0.16 2.78; H38 4.47 0.33 4.53; C39 2.37 0.37 3.97; H40 2.37 1.47 3.87; C41 1.81 -0.01 5.34; H42 2.40 0.46 6.14; H43 0.76 0.32 5.43; H44 1.84 -1.10 5.48; O45 1.54 -0.17 2.95; Si(s) 0.81 -0.13 -0.57; Ti(s) 0.66 2.36 0.11; Ti(s) -0.07 -2.44 0.08"}, "run_times": ["a search for a fragment's poses with the learned potential PET-MAD (165 atoms): 5,538 s on 16 vCPUs (Intel Xeon).", "relaxations with a learned potential, and not DFT (165 atoms): 67 s on one shared H100.", "rev-vdW-DF2 relaxation of a slab, 5 runs (120 to 165 atoms): 102 to 680 s each on 16 vCPUs (AMD EPYC).", "rev-vdW-DF2 single point on a slab, with a search for lower electronic states, 3 runs (120 to 165 atoms): 76 to 1,297 s each on 16 vCPUs (AMD EPYC, Intel Xeon).", "r²SCAN+rVV10 single point on a slab, with a search for lower electronic states, 2 runs (120 to 165 atoms): 217 to 307 s each on 16 vCPUs (AMD EPYC).", "optB88-vdW single point on a slab, with a search for lower electronic states, 2 runs (120 to 165 atoms): 125 to 149 s each on 16 vCPUs (AMD EPYC).", "RPBE single point on a slab, with a search for lower electronic states, 2 runs (120 to 165 atoms): 106 to 221 s each on 16 vCPUs (Intel Xeon).", "rev-vdW-DF2 force constants of an adsorbate by finite differences in the DFT code, 8 runs (165 atoms): 1,051 to 2,200 s each on 16 vCPUs (AMD EPYC, Intel Xeon)."]}